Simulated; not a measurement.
{"formula": "K2GaAlTe4", "space_group": "I-4", "property": "band gap", "method": {"name": "HSE06, without phonons or spin–orbit coupling, but for the values that name the coupling", "program": "dft", "known_error": "In our tests on 150 semiconductors to which it gave 1 to 4 eV, HSE06 missed the measured gap by 0.3 eV on average, and was up to about 1 eV too narrow in ionic ones."}, "notes": ["The change that spin–orbit coupling makes to the gap is from HSE06 made self-consistent with it.", "In our tests on 16 gaps under 4 eV, HSE06 with the coupling was 0.2 eV narrower than measured on average, and it can be 1 eV narrower in an ionic crystal.", "Coordinates of k are in the reciprocal axes of the conventional cell."], "structure": {"cell": {"a": 7.858, "c": 9.098}, "sites": [["K", "2a", 0, 0, 0], ["K", "2c", 0, 0.5, 0.25], ["Ga", "2b", 0, 0, 0.5], ["Al", "2d", 0, 0.5, 0.75], ["Te", "8g", 0.1661, 0.2483, 0.6288]], "relaxed_in": "r²SCAN+rVV10", "starting_structure": "a calculated one from the Alexandria database"}, "values": {"band_gap_eV": 2.39, "gap_type": "indirect", "valence_top_at": "Γ", "conduction_bottom_at": "zone-boundary point k = (0, 0, 1)", "least_direct_gap_eV": 2.53, "least_direct_gap_at": "Γ", "band_gap_with_spin_orbit_eV": 2.28, "least_direct_gap_with_spin_orbit_eV": 2.4}, "ground_state": {"method": "r²SCAN+rVV10", "program": "dft", "energy_above_hull_meV_per_atom": 50, "band_gap_eV": 1.93, "band_gap_with_spin_orbit_eV": 1.84, "magnetic_order": "none"}, "run_times": {"this_property": ["HSE06 single point, 2 runs (8 atoms): 13 s (16 k-points) and 23 s (32 k-points) on 16 vCPUs (Intel Xeon).", "HSE06+SOC single point (8 atoms, 16 k-points): 58 s on 16 vCPUs (Intel Xeon).", "Together these used 25 vCPU-minutes."]}}